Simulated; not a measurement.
{"formula": "C15H13ClN4O2", "space_group": "P-1", "property": "effective masses", "method": {"name": "r²SCAN+rVV10 without spin–orbit coupling or phonons, as the bare bands' conductivity masses, averaged over each edge's carriers at 300 K", "program": "The DFT code and BoltzTraP2 26.3.1"}, "notes": ["A carrier's mass is the harmonic mean over directions.", "The distance to the next band is the least at one k-point, among the states within 0.1 eV of the edge.", "A density-of-states mass gives the effective density of states at 300 K, and can lie under the conductivity mass where a band isn't parabolic.", "Values are capped at 50 mₑ. A heavier mass is only rough, and the interpolation's noise can make it far too light.", "Coordinates of k are in the reciprocal axes of the conventional cell.", "The remaining notes are on the crystal's structure and ground state.", "In a crystal of molecules, the gap in r²SCAN+rVV10 was typically 35 to 45% narrower than by G₀W₀ in our tests."], "values": {"electron_mass_mₑ": 7.3, "electron_masses_by_direction_mₑ": {"at 5° from [110]": 4.2, "at 26° from the normal to the bc plane": 7.2, "at 2° from the normal to the ab plane": 31}, "electron_density_of_states_mass_mₑ": 5.7, "effective_density_of_conduction_states_at_300_K_per_cm3": 3.5e+20, "conduction_bottom_at": "Γ", "distance_to_the_next_conduction_band_eV": 0.15, "hole_mass_mₑ": 20, "hole_masses_by_direction_mₑ": {"along a": 7.2, "at 4° from the normal to the ab plane": "over 50", "at 2° from the normal to the ac plane": "over 50"}, "hole_density_of_states_mass_mₑ": 10, "effective_density_of_valence_states_at_300_K_per_cm3": 8.3e+20, "valence_top_at": "zone-boundary point k = (0, 0.5, −0.5)", "distance_to_the_next_valence_band_eV": 0.15}, "structure": {"cell": {"a": 6.639, "b": 10.067, "c": 11.047, "alpha": 90.99, "beta": 84.62, "gamma": 79.23}, "sites": [["C", "2i", -0.0072, 0.3819, 0.3116], ["C", "2i", 0.0388, 0.5084, 0.7749], ["C", "2i", 0.0798, 0.8297, 0.6018], ["C", "2i", 0.0844, 0.296, 0.9324], ["C", "2i", 0.1258, 0.7191, 0.6811], ["C", "2i", 0.111, 0.6282, 0.0763], ["C", "2i", 0.1328, 0.5223, 0.1553], ["C", "2i", 0.1513, 0.3771, 0.3883], ["C", "2i", 0.2346, 0.434, 0.7889], ["C", "2i", 0.2059, 0.2639, 0.4619], ["C", "2i", 0.2578, 0.3276, 0.8676], ["C", "2i", 0.2596, 0.8938, 0.2373], ["C", "2i", 0.255, 0.4855, 0.4], ["C", "2i", 0.2884, 0.7221, 0.754], ["C", "2i", 0.4074, 0.9907, 0.2416], ["H", "2i", 0.1294, 0.08, 0.5098], ["H", "2i", 0.1243, 0.9245, 0.3026], ["H", "2i", 0.207, 0.8904, 0.1467], ["H", "2i", 0.2428, 0.6518, 0.0214], ["H", "2i", 0.2837, 0.4603, 0.1609], ["H", "2i", 0.3691, 0.4561, 0.7358], ["H", "2i", 0.3323, 0.7914, 0.2586], ["H", "2i", 0.3307, 0.0942, 0.2264], ["H", "2i", 0.4084, 0.2689, 0.8787], ["H", "2i", 0.4099, 0.1624, 0.5743], ["H", "2i", 0.4101, 0.9593, 0.6398], ["H", "2i", 0.454, 0.3202, 0.5289], ["H", "2i", 0.4641, 0.0353, 0.8299], ["O", "2i", 0.1772, 0.9238, 0.5906], ["O", "2i", 0.5162, 0.0144, 0.6413], ["N", "2i", 0.089, 0.167, 0.4625], ["N", "2i", 0.3402, 0.5735, 0.4175], ["N", "2i", 0.3628, 0.2495, 0.5282], ["N", "2i", 0.4238, 0.7251, 0.8125], ["Cl", "2i", 0.1132, 0.1584, 0.0251]], "relaxed_in": "r²SCAN+rVV10", "starting_structure": "a measured one from the Crystallography Open Database"}, "ground_state": {"method": "r²SCAN+rVV10", "program": "dft", "energy_above_hull_meV_per_atom": 257, "magnetic_order": "none"}, "notes_on_the_results": {"notes": ["Holes, whose edge lies at the zone-boundary point k = (0, 0.5, −0.5): 7.23 mₑ along a, 91 at 4° from the normal to the ab plane and 230 at 2° from the normal to the ac plane, with a harmonic mean of 19.5. Their density-of-states mass, with all bands and valleys, is 10.3 mₑ. At the edge's own wavevector, the next band lies 0.21 eV lower. Among the states within 0.1 eV of the edge, that vertical distance falls to about 0.15 eV.", "The remaining notes are on the crystal's structure and ground state.", "Its volume ends 8% smaller than in the measured structure from which it began. The calculation leaves out thermal and zero-point expansion."], "on_the_method": {"known_error": "We have no test on crystals of molecules or on bands as narrow as its electrons' and holes', whose masses depend strongly on the functional, and whose real carriers often hop as small polarons."}}, "run_times": {"this_property": ["r²SCAN+rVV10 single point with band energies, 4 runs (70 atoms, 16 k-points): from 22 s (bands at 38 k-points) to 1.9 min (bands at 320 k-points) on 16 vCPUs (Intel Xeon), summing to 5.7 min.", "BoltzTraP2, band interpolation and Boltzmann transport (70 atoms, 5 bands, 266 irreducible k-points): 3 s on 4 vCPUs (AMD EPYC).", "Together these used 91 vCPU-minutes."]}}